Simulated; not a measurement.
{"formula": "Sc(SO4)(OH)", "space_group": "C2/c", "property": "spin–orbit splittings at the band edges", "method": {"name": "r²SCAN with spin–orbit coupling", "program": "dft", "known_error": "In our tests on 11 semiconductors with no atom heavier than tellurium, r²SCAN's split-off energies were typically 5% under the measured ones (in Carrier and Wei, arXiv:cond-mat/0403409), while its gaps are usually too narrow, and its spin splittings have had only one test against measurement (Sakano et al., arXiv:1205.3005)."}, "notes": ["The bands, and so the gap, were made self-consistent with spin–orbit coupling, with no atom moved.", "The crystal has an inversion, which with time reversal keeps every level twofold, so no band's spins are split.", "Coordinates of k are in the reciprocal axes of the conventional cell.", "The remaining notes are on the crystal's structure and ground state.", "The gap in r²SCAN is typically 20 to 30% too narrow, by our tests."], "values": {"r²SCAN_gap_without_the_coupling_eV": 5.16, "r²SCAN_gap_with_the_coupling_eV": 5.16, "valence_top_at": "zone-boundary point k = (0.5, 0.5, −0.5)", "conduction_bottom_at": "Γ", "valence_spin_splitting_meV": 0, "valence_spin_splitting_coefficient_α_eV_Å": 0, "conduction_spin_splitting_meV": 0, "conduction_spin_splitting_coefficient_α_eV_Å": 0}, "structure": {"cell": {"a": 7.676, "b": 7.349, "c": 7.673, "beta": 119.42}, "sites": [["Sc", "4c", 0.25, 0.25, 0], ["H", "4e", 0, 0.5176, 0.25], ["S", "4e", 0, 0.1325, 0.25], ["O", "4e", 0, 0.6494, 0.25], ["O", "8f", 0.0895, 0.251, 0.161], ["O", "8f", 0.1555, 0.0165, 0.4065]], "relaxed_in": "r²SCAN", "starting_structure": "a guess, made by putting other elements into another crystal's structure, and relaxing or resizing it with learned potentials"}, "ground_state": {"method": "r²SCAN", "program": "dft", "energy_above_hull_meV_per_atom": 0, "magnetic_order": "none"}, "notes_on_the_results": {"notes": ["Without the coupling, neither edge is a threefold level that lies clear of the other bands, so no split-off energy is given."]}, "run_times": {"this_property": ["r²SCAN+SOC single point with band energies (16 atoms, 45 k-points, with a search for the band edges over many further k-points): 9 s on 16 vCPUs (AMD EPYC)."]}}